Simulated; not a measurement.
{"material": "Na(110) on Zr-ended CaZrO₃(010) (orthorhombic perovskite structure)", "family": "metal films on oxides and halides", "design": {"metal": "Na(110)", "substrate": "CaZrO3(010):Zr"}, "interface": "Na(110) on Zr-ended CaZrO₃(010) (orthorhombic perovskite structure)", "metal_structure": "bcc", "model": "A clean film on a clean face, at 0 K. It is strained to a common cell with at least six of its atoms to a layer, and never to a smaller one or a multiple of that, even where the two lattices match, so it usually meets the face at many different sites. The work of adhesion is the work to part them, or twice the metal's surface energy if that is less. The contact angle follows from it by the Young–Dupré equation.", "method": "r²SCAN+rVV10 with PAW at 450 eV, in the DFT code. The learned potential PET-MAD searched for the face's reconstruction and the film's placing, and DFT relaxed the lowest that it found, with the ceramic's lower half held and the film's outer layers rigid. There is no dipole correction. Each material's crystal and surface energy, and an insulator's band edges, were calculated once beforehand, and aren't among this design's timed runs.", "check_against_measurements": {"summary": "The work of adhesion was compared with published wetting, mostly read at second hand (Harding 1970, Ogino 1973, Li 1992, Gladkikh 2015, and others). Nearly all is of liquid drops, whose works were divided by 0.78, the median ratio of the liquids' measured tensions to the calculated surface energies. On 46 pairs, changes were 0.73 J/m² off, against 0.84 for predicting none, but changes of substrate alone were no better than predicting none, and Fe, Co and Ni on silica came out about 1 J/m² too low. So the least change is supported only for a change of metal. A single contact angle, fitted to all pairs, does better, at 0.60. Pairs that reacted in the laboratory were left out, though some are allowed here, such as Ti on MgO. The angle was not scored, and the height and the barrier are unchecked. Three pairs that were found later, on Y₂O₃ and BaTiO₃, were missed by 0.4 to 0.6 J/m², and leave those figures nearly as they are. Only 16 of the listed crystals were compared, so the rest are unchecked, as are films of Sb, Bi and compounds.", "properties": {"work of adhesion": {"bar": "missed, with an error in a change of 0.73 J/m² where at most 0.45 was allowed, and 73% of signs right where 80% were needed", "least_change_taken_as_resolved": "0.8 J/m²"}}, "failed": {"a work of adhesion's change between two substrates": "an error in a change of 0.68 J/m², against a bar of 0.45 and 0.60 for predicting no change"}}, "warnings": ["This face's ending names its highest atoms, or an ionic crystal's highest cation, which needn't make up its whole outer plane.", "A barrier below about 1 eV may be no barrier at all, since r²SCAN's Fermi level stops near its own conduction edge, which lies up to 0.8 eV below HSE06's."], "caution": "Some of these results are doubtful; see the notes after them.", "work_of_adhesion_J_per_m2": 0.53, "work_to_part_J_per_m2": 0.77, "work_to_part_before_sides_relax_J_per_m2": 1.06, "work_to_part_by_PET_MAD_J_per_m2": 0.65, "given_back_as_sides_relax_J_per_m2": {"film": 0.15, "ceramic": 0.14}, "contact_angle_degrees": 0, "metal_surface_energy_J_per_m2": 0.26, "ceramic_surface_energy_mean_of_both_faces_J_per_m2": 1.48, "first_layer_above_highest_ceramic_atom_angstrom": 1.95, "first_layer_to_nearest_ceramic_atom": {"Na–Ca": {"least_angstrom": 4.02, "mean_angstrom": 4.62, "film_atoms": 8, "film_atoms_near_the_least": 6, "near_means_within_angstrom": 0.35}, "Na–O": {"least_angstrom": 2.3, "mean_angstrom": 2.75, "film_atoms": 8, "film_atoms_near_the_least": 6, "near_means_within_angstrom": 0.35}, "Na–Zr": {"least_angstrom": 3.21, "mean_angstrom": 3.45, "film_atoms": 8, "film_atoms_near_the_least": 6, "near_means_within_angstrom": 0.35}}, "in_the_top_angstrom_of_a_cell_of_the_bare_face": "4 O and 2 Zr", "area_angstrom2": 96.1, "film_principal_strains": [-0.0085, -0.0332], "angle_as_laid_between_film_shortest_in_plane_bond_and_face_shortest_repeat_degrees": 54.1, "k_mesh": [5, 2, 1], "electron_barrier_with_HSE06_edges_eV": 0.68, "ceramic_HSE06_gap_on_its_mesh_eV": 5.66, "barrier_range_over_the_middle_atoms_eV": 0.13, "barrier_definition": "The bulk's HSE06 conduction edge, lined up on the electrostatic potential at the slab's middle atoms, less the slab's r²SCAN+rVV10 Fermi level. The range is the span of those atoms' line-ups. That span is between single sites of a thin, relaxed slab, and isn't the mean's error. In 173 test designs the innermost atoms alone moved the mean by at most about 0.25 eV.", "bulk_HSE06_and_r2SCAN_edges_seconds_on_16_CPUs": 69, "crystals": ["CaZrO₃ is indexed in Pnma, with a = 5.755 Å, b = 7.991 Å, c = 5.565 Å, as DFT relaxed it. It started from the Crystallography Open Database's entry 1532747, which PET-MAD relaxed first."], "structure_relaxed_by_PET_MAD": {"cell_angstrom": [[0.0, 5.755, 0.0], [-16.694, 0.0, 0.0], [0.0, 0.0, 36.742]], "elements": ["Ca", "Ca", "Ca", "Ca", "Ca", "Ca", "O", "O", "O", "O", "O", "O", "O", "O", "O", "O", "O", "O", "Zr", "Zr", "Zr", "Zr", "Zr", "Zr", "O", "O", "O", "O", "O", "O", "Ca", "Ca", "Ca", "Ca", "Ca", "Ca", "O", "O", "O", "O", "O", "O", "O", "O", "O", "O", "O", "O", "Zr", "Zr", "Zr", "Zr", "Zr", "Zr", "O", "O", "O", "O", "O", "O", "Ca", "Ca", "Ca", "Ca", "Ca", "Ca", "O", "O", "O", "O", "O", "O", "O", "O", "O", "O", "O", "O", "Zr", "Zr", "Zr", "Zr", "Zr", "Zr", "O", "O", "O", "O", "O", "O", "Ca", "Ca", "Ca", "Ca", "Ca", "Ca", "O", "O", "O", "O", "O", "O", "O", "O", "O", "O", "O", "O", "Zr", "Zr", "Zr", "Zr", "Zr", "Zr", "O", "O", "O", "O", "O", "O", "Na", "Na", "Na", "Na", "Na", "Na", "Na", "Na", "Na", "Na", "Na", "Na", "Na", "Na", "Na", "Na", "Na", "Na", "Na", "Na", "Na", "Na", "Na", "Na", "Na", "Na", "Na", "Na", "Na", "Na", "Na", "Na"], "positions_angstrom": [[-8.213, 0.357, 5.663], [-2.648, 0.357, 5.663], [-13.778, 0.357, 5.663], [-11.264, 3.235, 5.663], [-5.7, 3.235, 5.663], [-0.135, 3.235, 5.663], [-7.806, 2.582, 5.5], [-2.242, 2.582, 5.5], [-13.371, 2.582, 5.5], [-6.106, 5.46, 5.5], [-0.542, 5.46, 5.5], [-11.671, 5.46, 5.5], [-9.388, 4.65, 7.01], [-3.823, 4.65, 7.01], [-14.953, 4.65, 7.01], [-10.09, 1.773, 7.01], [-4.525, 1.773, 7.01], [-15.654, 1.773, 7.01], [-8.366, 2.894, 7.43], [-2.801, 2.894, 7.43], [-13.931, 2.894, 7.43], [-11.111, 0.017, 7.43], [-5.546, 0.017, 7.43], [-16.676, 0.017, 7.43], [-7.308, 1.076, 7.862], [-1.744, 1.076, 7.862], [-12.873, 1.076, 7.862], [-6.604, 3.954, 7.862], [-1.04, 3.954, 7.862], [-12.169, 3.954, 7.862], [-8.279, 5.451, 9.476], [-2.714, 5.451, 9.476], [-13.844, 5.451, 9.476], [-5.633, 2.574, 9.476], [-0.068, 2.574, 9.476], [-11.198, 2.574, 9.476], [-8.947, 3.121, 9.471], [-3.382, 3.121, 9.471], [-14.512, 3.121, 9.471], [-10.53, 0.243, 9.471], [-4.966, 0.243, 9.471], [-16.095, 0.243, 9.471], [-6.661, 4.028, 11.0], [-1.097, 4.028, 11.0], [-12.226, 4.028, 11.0], [-7.251, 1.15, 11.0], [-1.686, 1.15, 11.0], [-12.815, 1.15, 11.0], [-11.126, 5.753, 11.458], [-5.561, 5.753, 11.458], [-16.691, 5.753, 11.458], [-8.351, 2.876, 11.458], [-2.786, 2.876, 11.458], [-13.915, 2.876, 11.458], [-10.034, 1.729, 11.929], [-4.469, 1.729, 11.929], [-15.599, 1.729, 11.929], [-9.443, 4.607, 11.929], [-3.878, 4.607, 11.929], [-15.007, 4.607, 11.929], [-8.414, 0.29, 13.43], [-2.871, 0.294, 13.427], [-13.987, 0.29, 13.421], [-11.042, 3.171, 13.425], [-5.498, 3.168, 13.428], [-16.619, 3.168, 13.42], [-7.748, 2.631, 13.516], [-2.172, 2.629, 13.511], [-13.304, 2.635, 13.512], [-6.164, 5.509, 13.516], [-0.609, 5.513, 13.513], [-11.74, 5.508, 13.511], [-9.444, 4.618, 15.036], [-3.866, 4.627, 15.054], [-14.996, 4.631, 15.049], [-10.044, 1.749, 15.051], [-4.466, 1.739, 15.034], [-15.608, 1.752, 15.046], [-8.348, 2.889, 15.48], [-2.787, 2.891, 15.455], [-13.908, 2.887, 15.455], [-11.125, 0.013, 15.456], [-5.565, 0.012, 15.479], [-0.005, 0.009, 15.455], [-7.21, 1.205, 16.005], [-1.636, 1.213, 16.02], [-12.773, 1.214, 15.998], [-6.701, 4.083, 16.005], [-1.138, 4.09, 15.998], [-12.275, 4.09, 16.019], [-8.183, 5.484, 17.53], [-2.648, 5.494, 17.516], [-13.748, 5.477, 17.468], [-5.736, 2.605, 17.529], [-0.168, 2.597, 17.471], [-11.266, 2.613, 17.517], [-8.976, 3.097, 17.548], [-3.427, 3.09, 17.522], [-14.589, 3.1, 17.53], [-10.489, 0.214, 17.522], [-4.935, 0.221, 17.547], [-16.02, 0.224, 17.53], [-6.797, 4.159, 19.04], [-1.213, 4.147, 19.004], [-12.391, 4.138, 19.047], [-7.114, 1.282, 19.039], [-1.524, 1.262, 19.053], [-12.702, 1.269, 19.003], [-11.072, 5.72, 19.415], [-5.494, 5.724, 19.483], [-16.582, 5.708, 19.421], [-8.422, 2.846, 19.487], [-2.845, 2.846, 19.414], [-14.025, 2.831, 19.422], [-9.938, 1.578, 20.034], [-4.288, 1.566, 20.048], [-15.438, 1.531, 20.11], [-9.625, 4.447, 20.045], [-3.976, 4.46, 20.036], [-15.17, 4.411, 20.111], [-19.449, 5.85, 21.535], [-21.922, 8.759, 21.585], [-22.51, 5.897, 23.322], [-24.79, 8.773, 23.311], [-25.388, 5.877, 21.592], [-27.853, 8.718, 21.543], [-30.77, 5.842, 21.612], [-16.538, 8.712, 21.605], [-16.425, 5.821, 24.819], [-18.658, 8.71, 24.58], [-20.226, 5.838, 25.555], [-22.405, 8.745, 25.555], [-24.918, 5.867, 25.55], [-27.087, 8.72, 25.548], [-28.661, 5.834, 24.586], [-30.889, 8.699, 24.81], [-18.443, 5.83, 28.266], [-20.53, 8.708, 28.266], [-22.616, 5.83, 28.266], [-24.703, 8.708, 28.266], [-26.79, 5.83, 28.266], [-28.877, 8.708, 28.266], [-30.964, 5.83, 28.266], [-16.356, 8.708, 28.266], [-16.356, 5.83, 31.242], [-18.443, 8.708, 31.242], [-20.53, 5.83, 31.242], [-22.616, 8.708, 31.242], [-24.703, 5.83, 31.242], [-26.79, 8.708, 31.242], [-28.877, 5.83, 31.242], [-30.964, 8.708, 31.242]]}, "structure_relaxed_by_DFT": {"cell_angstrom": [[0.0, 5.755, 0.0], [-16.694, 0.0, 0.0], [0.0, 0.0, 36.742]], "elements": ["Ca", "Ca", "Ca", "Ca", "Ca", "Ca", "O", "O", "O", "O", "O", "O", "O", "O", "O", "O", "O", "O", "Zr", "Zr", "Zr", "Zr", "Zr", "Zr", "O", "O", "O", "O", "O", "O", "Ca", "Ca", "Ca", "Ca", "Ca", "Ca", "O", "O", "O", "O", "O", "O", "O", "O", "O", "O", "O", "O", "Zr", "Zr", "Zr", "Zr", "Zr", "Zr", "O", "O", "O", "O", "O", "O", "Ca", "Ca", "Ca", "Ca", "Ca", "Ca", "O", "O", "O", "O", "O", "O", "O", "O", "O", "O", "O", "O", "Zr", "Zr", "Zr", "Zr", "Zr", "Zr", "O", "O", "O", "O", "O", "O", "Ca", "Ca", "Ca", "Ca", "Ca", "Ca", "O", "O", "O", "O", "O", "O", "O", "O", "O", "O", "O", "O", "Zr", "Zr", "Zr", "Zr", "Zr", "Zr", "O", "O", "O", "O", "O", "O", "Na", "Na", "Na", "Na", "Na", "Na", "Na", "Na", "Na", "Na", "Na", "Na", "Na", "Na", "Na", "Na", "Na", "Na", "Na", "Na", "Na", "Na", "Na", "Na", "Na", "Na", "Na", "Na", "Na", "Na", "Na", "Na"], "positions_angstrom": [[-8.213, 0.357, 5.663], [-2.648, 0.357, 5.663], [-13.778, 0.357, 5.663], [-11.264, 3.235, 5.663], [-5.7, 3.235, 5.663], [-0.135, 3.235, 5.663], [-7.806, 2.582, 5.5], [-2.242, 2.582, 5.5], [-13.371, 2.582, 5.5], [-6.106, 5.46, 5.5], [-0.542, 5.46, 5.5], [-11.671, 5.46, 5.5], [-9.388, 4.65, 7.01], [-3.823, 4.65, 7.01], [-14.953, 4.65, 7.01], [-10.09, 1.773, 7.01], [-4.525, 1.773, 7.01], [-15.654, 1.773, 7.01], [-8.366, 2.894, 7.43], [-2.801, 2.894, 7.43], [-13.931, 2.894, 7.43], [-11.111, 0.017, 7.43], [-5.546, 0.017, 7.43], [-16.676, 0.017, 7.43], [-7.308, 1.076, 7.862], [-1.744, 1.076, 7.862], [-12.873, 1.076, 7.862], [-6.604, 3.954, 7.862], [-1.04, 3.954, 7.862], [-12.169, 3.954, 7.862], [-8.279, 5.451, 9.476], [-2.714, 5.451, 9.476], [-13.844, 5.451, 9.476], [-5.633, 2.574, 9.476], [-0.068, 2.574, 9.476], [-11.198, 2.574, 9.476], [-8.947, 3.121, 9.471], [-3.382, 3.121, 9.471], [-14.512, 3.121, 9.471], [-10.53, 0.243, 9.471], [-4.966, 0.243, 9.471], [-16.095, 0.243, 9.471], [-6.661, 4.028, 11.0], [-1.097, 4.028, 11.0], [-12.226, 4.028, 11.0], [-7.251, 1.15, 11.0], [-1.686, 1.15, 11.0], [-12.815, 1.15, 11.0], [-11.126, 5.753, 11.458], [-5.561, 5.753, 11.458], [-16.691, 5.753, 11.458], [-8.351, 2.876, 11.458], [-2.786, 2.876, 11.458], [-13.915, 2.876, 11.458], [-10.034, 1.729, 11.929], [-4.469, 1.729, 11.929], [-15.599, 1.729, 11.929], [-9.443, 4.607, 11.929], [-3.878, 4.607, 11.929], [-15.007, 4.607, 11.929], [-8.418, 0.296, 13.466], [-2.875, 0.299, 13.458], [-13.989, 0.298, 13.459], [-11.038, 3.177, 13.458], [-5.496, 3.174, 13.466], [-16.619, 3.176, 13.458], [-7.747, 2.634, 13.472], [-2.173, 2.629, 13.471], [-13.306, 2.642, 13.473], [-6.166, 5.512, 13.472], [-0.608, 5.519, 13.473], [-11.74, 5.507, 13.47], [-9.461, 4.586, 14.996], [-3.888, 4.592, 14.992], [-15.014, 4.605, 15.0], [-10.026, 1.714, 14.99], [-4.453, 1.709, 14.996], [-15.595, 1.727, 15.0], [-8.345, 2.873, 15.47], [-2.793, 2.886, 15.447], [-13.91, 2.882, 15.448], [-11.122, 0.008, 15.448], [-5.57, -0.004, 15.471], [-0.005, 0.004, 15.448], [-7.248, 1.144, 15.933], [-1.657, 1.176, 15.962], [-12.803, 1.171, 15.92], [-6.666, 4.021, 15.932], [-1.112, 4.049, 15.921], [-12.258, 4.053, 15.962], [-8.234, 5.458, 17.525], [-2.673, 5.485, 17.519], [-13.762, 5.465, 17.454], [-5.684, 2.58, 17.523], [-0.154, 2.588, 17.455], [-11.242, 2.608, 17.52], [-8.966, 3.091, 17.478], [-3.396, 3.103, 17.471], [-14.577, 3.106, 17.479], [-10.521, 0.226, 17.47], [-4.949, 0.213, 17.478], [-16.034, 0.229, 17.479], [-6.768, 4.126, 18.949], [-1.198, 4.147, 18.915], [-12.377, 4.138, 18.981], [-7.148, 1.249, 18.95], [-1.54, 1.26, 18.981], [-12.72, 1.269, 18.914], [-11.102, 5.721, 19.406], [-5.525, 5.707, 19.449], [-16.609, 5.7, 19.395], [-8.391, 2.83, 19.45], [-2.815, 2.844, 19.406], [-14.002, 2.822, 19.396], [-9.97, 1.638, 19.934], [-4.363, 1.636, 19.88], [-15.459, 1.559, 20.027], [-9.552, 4.516, 19.876], [-3.949, 4.513, 19.938], [-15.153, 4.436, 20.028], [-19.51, 5.812, 21.55], [-21.942, 8.767, 21.494], [-22.542, 5.912, 23.287], [-24.769, 8.79, 23.286], [-25.366, 5.89, 21.496], [-27.798, 8.689, 21.55], [-30.852, 5.84, 21.593], [-16.454, 8.718, 21.593], [-16.476, 5.82, 24.812], [-18.81, 8.712, 24.173], [-20.245, 5.846, 25.569], [-22.402, 8.752, 25.55], [-24.912, 5.874, 25.549], [-27.068, 8.725, 25.57], [-28.497, 5.834, 24.169], [-30.834, 8.697, 24.812], [-18.442, 5.832, 28.266], [-20.528, 8.71, 28.266], [-22.615, 5.832, 28.266], [-24.702, 8.71, 28.266], [-26.789, 5.832, 28.266], [-28.875, 8.71, 28.266], [-30.962, 5.832, 28.266], [-16.355, 8.71, 28.266], [-16.355, 5.832, 31.243], [-18.441, 8.71, 31.243], [-20.528, 5.832, 31.243], [-22.615, 8.71, 31.243], [-24.702, 5.832, 31.243], [-26.789, 8.71, 31.243], [-28.875, 5.832, 31.243], [-30.962, 8.71, 31.243]]}, "work_of_adhesion_is_capped": "The calculated work to part is larger than the metal's own work of cohesion, so the work of adhesion is the latter. The work to part is the interface's, and a margin of under about 0.1 J/m² doesn't settle which would break first.", "notes_on_the_results": {"warnings": ["The first layer's atoms have moved sideways against one another by 0.9 Å in rms, so that layer has turned or rearranged under the rest of the film, and the results are for that structure. In PET-MAD this placing takes 0.65 J/m² to part, against a median of 0.60 for all 16."]}, "run_times": ["search of a film's placings with PET-MAD (152 atoms): 171 s on 16 vCPUs (AMD EPYC).", "r²SCAN+rVV10 relaxation of a slab, 5 runs (32 to 152 atoms): 19 to 893 s each on 16 vCPUs (AMD EPYC).", "r²SCAN+rVV10 levels of a slab (152 atoms): 130 s on 16 vCPUs (AMD EPYC)."]}